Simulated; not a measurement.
{"formula": "MgZr3Pd4", "space_group": "I4/mmm", "property": "Bader charges", "method": {"name": "r²SCAN, with Bader's analysis of the density", "program": "our DFT code", "known_error": "In our tests on over 100 crystals, our DFT code's and VASP's mean charges of an element differed by 0.01 e in the median, and by about 0.3 e at most, in perchlorates, where our DFT code's match a calculation with all the electrons."}, "notes": ["Sites are numbered by element in the order of the structure's list, and are given only where an element's atoms differ by 0.05 e or more.", "A Bader charge is not an oxidation state: in a salt it's usually smaller, and in an alloy it also counts how the atoms share the space.", "Our own script averages the atoms' charges, and gives any maximum of the density on a bond between two like atoms of a non-metal or metalloid to those atoms.", "Electrons between the atoms, as in an electride, count as an atom's unless the density has a maximum there."], "caution": "The crystal's structure or ground state is in some doubt; see the notes after the results.", "structure": {"cell": {"a": 4.507, "c": 14.111}, "sites": [["Mg", "2a", 0, 0, 0], ["Zr", "2b", 0, 0, 0.5], ["Zr", "4e", 0, 0, 0.2411], ["Pd", "8g", 0, 0.5, 0.1169]], "relaxed_in": "r²SCAN", "starting_structure": "a calculated one from the Alexandria database"}, "values": {"mean_charges_e": {"Mg": 1.57, "Zr": 1.52, "Pd": -1.53}, "charges_of_unlike_sites_e": {"Zr1": 1.64, "Zr2": 1.46}, "mean_basin_volumes_Å3": {"Mg": 5.6, "Zr": 14.6, "Pd": 23.5}}, "ground_state": {"method": "r²SCAN", "program": "our DFT code", "energy_above_hull_meV_per_atom": 65, "magnetic_order": "antiferromagnetic", "kind_of_order_is_decided_in_this_method": false}, "notes_on_the_results": {"notes": ["The remaining notes are on the crystal's structure and ground state.", "The magnetic order is undecided, since the lowest states are too close to rank with confidence. DFT often gives a metal weak moments that the real one lacks, so this one's may not be real."]}, "run_times": {"this_property": ["Our DFT code, r²SCAN single point with Bader charges (16 atoms, 392 k-points, spin-polarised): 62 s on 16 vCPUs (AMD EPYC)."]}}